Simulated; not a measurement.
{"material": "amorphous SiO₂/largely crystalline HfO₂ with an oxide layer of 75% B and 25% Ba", "family": "dipole layers between amorphous silica and largely crystalline hafnia", "design": {"dopant": "B", "codopant": "Ba", "share": 25}, "added_cations_1e14_per_cm2": {"B": 5.44, "Ba": 1.81}, "method": "Learned potentials made this structure. NEP89 quenched the two films, and PET-MAD relaxed them, and then, with every mass set to 25 u, melted the middle of the stack at 5000 K, held it at 3200 K for 4.5 ps, cooled it to 1400 K in 9 ps and then to 100 K, and relaxed it. r²SCAN at 500 eV (PAW, Γ point, dipole correction) then relaxed it for up to 12 steps, towards 0.12 eV/Å. Atoms tagged 0 stayed where the potentials put them, and those tagged 2 moved as one body. The undoped stacks' and crystalline oxides' values were calculated beforehand in the DFT code, with the same PAW files. A threshold shift is the vacuum step of a blank, which is the same stack with a layer of HfO₂, less this stack's.", "check_against_measurements": "This method missed its check: for six elements, differences between mean shifts were 0.32 V off, where 0.25 was allowed and predicting no change gives 0.44. That supports a large change's direction, and not its size. The other quantities are unchecked. No measured shift was compared for B. No measured shift was compared for Ba.", "limits": "There is no silicon channel, gate metal or fixed charge, and the layer was put at the interface by hand. The potentials have no explicit long-range electrostatics. PET-MAD's energies favour large dipoles more than r²SCAN's do, so it probably exaggerates differences between layers. The slab's free faces can set its gap. The melt's height is fixed by an assumed volume for each oxide, which the added thickness mostly repeats.", "note": "This is one small glass. Its step scatters from glass to glass by 0.6 to 1.2 V, depending on the layer, so only the mean of many is a prediction. A state's shares are as the DFT code divides it among the atoms, and another division would give other shares.", "zero_of_the_shifts": "The blank only adds HfO₂ to HfO₂, which should shift nothing, yet its vacuum step lies 0.26 ± 0.05 V from that of the stack with no layer, for an unknown cause. So the zero of these shifts is unsure by about that much, and those from the blank were mostly more negative than the measured ones.", "threshold_shift_of_all_cells_V": {"mean": -0.662, "standard_error": 0.083, "cells": 128, "mean_from_the_stack_with_no_layer": -0.397}, "r2SCAN": {"vacuum_step_hafnia_less_silica_eV": -0.81, "slab_gap_eV": 4.145, "highest_filled_state_shares": {"Si": 0.0, "O": 0.94, "Hf": 0.06, "B": 0.0, "Ba": 0.0}, "lowest_empty_state_shares": {"Si": 0.0, "O": 0.41, "Hf": 0.59, "B": 0.0, "Ba": 0.0}, "threshold_shift_V": -0.594, "largest_force_left_eV_per_angstrom": 0.099, "dopants": {"B": {"effective_coordination_number": 3.11, "oxygen_bond_angstrom": 1.386, "share_of_its_oxygens_on_Si": 0.12, "share_of_its_oxygens_on_Hf": 0.69}, "Ba": {"effective_coordination_number": 7.21, "oxygen_bond_angstrom": 2.829, "share_of_its_oxygens_on_Si": 0.33, "share_of_its_oxygens_on_Hf": 0.47}}, "Si_O_Si_bridges": 47, "oxygens_on_one_Si": 3, "O_O_bonds": 0}, "structure_from_the_learned_potentials": {"cell_angstrom": [10.5, 10.5, 29.0], "elements": "Si O Si O O Si Si O Si O O O O Si O Si O O O O Si O Si O O Si Si Si O O O O Si O O Si O O O Si O O O Si O Si O O O O O O O Si Si O O O O O O O Si Si Si O Si O O Si O O O Hf O O O Hf Hf O Hf O O O O O O O O O O Hf O O O Hf O O O Hf O O O O O Hf O O O Hf O Hf O Hf Hf O Hf O O O O O Hf Hf O Hf Hf O O O Hf O Hf Hf O O Hf O O O Hf O Hf Hf O O O O O B O Ba B B B B Ba O O O B O O", "tags": "0000110001101111111110100001111010101101010011010100110011100000000011001221112122121221222111111121221122212212212212111222111122122112212221111111111111111111111", "positions_angstrom": [[4.75, 7.036, 8.716], [2.42, 5.132, 5.97], [0.911, 1.338, 6.235], [9.968, 1.146, 5.466], [8.288, 0.571, 12.036], [7.372, 5.69, 9.434], [4.015, 5.354, 6.348], [6.361, 6.863, 8.926], [9.177, 10.267, 5.899], [10.348, 8.266, 10.006], [5.551, 0.853, 11.927], [8.077, 5.046, 8.068], [0.541, 4.037, 10.578], [4.19, 0.698, 11.043], [6.408, 4.672, 10.292], [0.364, 8.46, 11.535], [3.072, 4.337, 10.171], [9.992, 7.489, 12.461], [4.517, 0.812, 9.463], [2.23, 8.764, 9.319], [1.595, 4.624, 9.518], [4.184, 5.686, 7.956], [3.056, 8.431, 10.663], [8.884, 2.545, 8.181], [4.571, 6.675, 5.56], [6.017, 2.934, 6.323], [1.333, 4.062, 6.564], [7.014, 1.377, 11.467], [1.914, 7.944, 11.737], [6.149, 5.185, 13.025], [3.692, 9.711, 11.369], [9.097, 10.41, 7.539], [0.379, 3.704, 12.406], [2.568, 8.235, 5.579], [3.04, 1.793, 11.362], [8.727, 3.839, 7.207], [0.181, 9.974, 12.097], [7.028, 1.268, 9.839], [7.56, 3.459, 6.118], [8.986, 6.242, 12.143], [10.188, 4.301, 6.57], [6.213, 6.271, 15.064], [1.618, 2.688, 5.729], [0.97, 7.788, 8.932], [1.314, 6.223, 9.185], [9.84, 0.786, 11.554], [4.386, 8.223, 7.656], [2.068, 3.996, 12.548], [6.209, 0.022, 7.574], [9.843, 0.728, 9.95], [0.701, 8.116, 7.397], [10.209, 9.089, 5.378], [10.445, 2.131, 12.113], [3.143, 3.422, 11.489], [6.171, 10.5, 5.944], [0.667, 1.459, 7.834], [8.378, 6.255, 10.617], [8.129, 6.977, 16.184], [4.157, 7.33, 10.212], [5.818, 1.536, 5.483], [7.659, 10.104, 5.369], [1.819, 3.884, 8.085], [4.148, 8.184, 6.033], [5.887, 1.155, 8.684], [1.2, 8.951, 6.093], [4.926, 4.071, 5.93], [9.696, 1.158, 8.425], [5.078, 9.391, 5.443], [9.682, 4.86, 12.475], [6.127, 4.128, 11.784], [1.77, 10.483, 6.104], [5.759, 2.565, 7.893], [3.696, 5.944, 17.896], [4.285, 2.48, 23.207], [0.284, 9.484, 21.619], [4.137, 4.346, 19.744], [10.317, 1.188, 15.729], [10.483, 9.397, 19.56], [6.951, 7.73, 22.104], [8.976, 5.49, 17.844], [4.287, 5.979, 23.206], [3.142, 0.731, 23.629], [6.125, 2.343, 17.927], [5.584, 7.729, 23.576], [4.887, 1.14, 15.562], [0.287, 5.982, 21.618], [5.535, 9.483, 21.62], [1.744, 4.729, 16.293], [0.332, 4.23, 23.573], [8.061, 2.48, 21.815], [8.063, 5.981, 21.813], [0.314, 2.382, 19.551], [2.529, 0.923, 16.088], [8.171, 0.2, 15.554], [1.372, 4.239, 19.975], [2.603, 7.7, 18.231], [10.318, 6.301, 16.035], [6.762, 0.999, 20.03], [8.391, 4.231, 23.626], [10.069, 5.808, 19.488], [5.532, 2.482, 21.62], [3.143, 7.731, 23.628], [9.48, 7.727, 19.434], [1.066, 9.514, 17.864], [0.282, 2.479, 21.616], [9.536, 2.479, 23.203], [3.14, 4.231, 23.631], [3.427, 2.474, 18.177], [5.582, 4.23, 23.576], [9.539, 9.48, 23.207], [1.512, 0.698, 19.912], [9.536, 5.979, 23.204], [0.335, 0.732, 23.576], [7.869, 2.409, 19.09], [1.7, 4.231, 22.103], [2.813, 9.482, 21.816], [2.579, 4.324, 18.348], [5.535, 5.98, 21.619], [7.156, 2.906, 12.007], [7.928, 6.635, 13.35], [6.69, 3.987, 19.908], [8.393, 0.732, 23.631], [4.287, 9.481, 23.205], [6.95, 0.731, 22.105], [4.176, 7.646, 19.61], [5.363, 9.32, 19.435], [5.396, 6.033, 19.348], [8.387, 1.942, 17.051], [2.81, 2.482, 21.818], [2.814, 5.98, 21.816], [4.971, 2.478, 19.598], [5.583, 0.732, 23.578], [1.699, 0.73, 22.101], [2.675, 0.501, 18.167], [9.431, 0.915, 19.378], [8.062, 9.481, 21.822], [1.702, 7.731, 22.102], [1.077, 6.044, 18.136], [8.393, 7.728, 23.63], [0.334, 7.732, 23.574], [6.949, 4.231, 22.102], [9.333, 3.755, 19.628], [1.209, 2.733, 15.651], [6.522, 0.816, 16.627], [1.533, 7.986, 19.964], [3.726, 9.344, 17.848], [4.627, 3.641, 12.062], [6.609, 7.697, 19.992], [0.354, 3.484, 14.113], [1.14, 6.064, 16.578], [1.985, 7.18, 16.222], [3.596, 5.382, 14.643], [9.026, 1.145, 16.096], [3.62, 1.616, 15.535], [6.825, 6.05, 13.833], [9.141, 6.212, 16.736], [10.425, 8.944, 15.345], [4.194, 0.563, 19.624], [6.371, 9.813, 17.779], [3.218, 2.823, 15.023], [6.83, 6.521, 16.339], [0.998, 2.724, 17.737], [6.231, 6.234, 17.478]]}, "structure_after_r2SCAN": {"cell_angstrom": [10.5, 10.5, 29.0], "elements": "Si O Si O O Si Si O Si O O O O Si O Si O O O O Si O Si O O Si Si Si O O O O Si O O Si O O O Si O O O Si O Si O O O O O O O Si Si O O O O O O O Si Si Si O Si O O Si O O O Hf O O O Hf Hf O Hf O O O O O O O O O O Hf O O O Hf O O O Hf O O O O O Hf O O O Hf O Hf O Hf Hf O Hf O O O O O Hf Hf O Hf Hf O O O Hf O Hf Hf O O Hf O O O Hf O Hf Hf O O O O O B O Ba B B B B Ba O O O B O O", "tags": "0000110001101111111110100001111010101101010011010100110011100000000011001221112122121221222111111121221122212212212212111222111122122112212221111111111111111111111", "positions_angstrom": [[4.75, 7.036, 8.716], [2.42, 5.132, 5.97], [0.911, 1.338, 6.235], [9.968, 1.146, 5.466], [8.258, 0.585, 12.034], [7.34, 5.66, 9.415], [4.015, 5.354, 6.348], [6.361, 6.863, 8.926], [9.177, 10.267, 5.899], [10.32, 8.219, 9.984], [5.532, 0.854, 11.91], [8.077, 5.046, 8.068], [0.503, 4.063, 10.536], [4.174, 0.69, 11.028], [6.345, 4.619, 10.205], [0.343, 8.383, 11.509], [3.049, 4.347, 10.191], [10.049, 7.335, 12.414], [4.517, 0.787, 9.45], [2.21, 8.789, 9.317], [1.589, 4.634, 9.512], [4.184, 5.686, 7.956], [3.043, 8.436, 10.651], [8.884, 2.545, 8.181], [4.571, 6.675, 5.56], [6.017, 2.934, 6.323], [1.333, 4.062, 6.564], [6.99, 1.394, 11.462], [1.903, 7.919, 11.702], [6.114, 5.292, 12.848], [3.678, 9.706, 11.373], [9.097, 10.41, 7.539], [0.32, 3.614, 12.346], [2.568, 8.235, 5.579], [3.02, 1.782, 11.319], [8.727, 3.839, 7.207], [0.092, 9.876, 12.085], [7.02, 1.289, 9.836], [7.56, 3.459, 6.118], [8.974, 6.148, 12.109], [10.188, 4.301, 6.57], [6.183, 6.263, 14.942], [1.618, 2.688, 5.729], [0.97, 7.788, 8.932], [1.343, 6.23, 9.162], [9.803, 0.705, 11.512], [4.386, 8.223, 7.656], [1.999, 3.95, 12.539], [6.209, 0.022, 7.574], [9.785, 0.611, 9.911], [0.701, 8.116, 7.397], [10.209, 9.089, 5.378], [10.503, 2.047, 11.922], [3.097, 3.402, 11.492], [6.171, 10.5, 5.944], [0.667, 1.459, 7.834], [8.339, 6.2, 10.603], [8.149, 6.731, 16.102], [4.143, 7.336, 10.2], [5.818, 1.536, 5.483], [7.659, 10.104, 5.369], [1.819, 3.884, 8.085], [4.148, 8.184, 6.033], [5.887, 1.155, 8.684], [1.2, 8.951, 6.093], [4.926, 4.071, 5.93], [9.696, 1.158, 8.425], [5.078, 9.391, 5.443], [9.586, 4.733, 12.438], [6.07, 4.134, 11.718], [1.77, 10.483, 6.104], [5.759, 2.565, 7.893], [3.637, 5.507, 17.626], [4.13, 2.043, 22.934], [0.13, 9.047, 21.346], [3.996, 3.916, 19.504], [10.204, 0.831, 15.426], [10.351, 8.934, 19.284], [6.796, 7.293, 21.831], [8.958, 4.988, 17.522], [4.132, 5.542, 22.933], [2.987, 0.294, 23.356], [5.992, 1.874, 17.635], [5.429, 7.292, 23.303], [4.767, 0.678, 15.25], [0.132, 5.545, 21.345], [5.38, 9.046, 21.347], [1.689, 4.318, 16.067], [0.177, 3.793, 23.3], [7.906, 2.043, 21.542], [7.908, 5.543, 21.54], [0.176, 1.935, 19.283], [2.42, 0.499, 15.823], [8.08, -0.22, 15.257], [1.22, 3.807, 19.706], [2.504, 7.29, 17.982], [10.28, 5.913, 15.768], [6.61, 0.548, 19.748], [8.236, 3.793, 23.353], [9.97, 5.331, 19.21], [5.377, 2.044, 21.347], [2.988, 7.294, 23.355], [9.373, 7.255, 19.126], [0.967, 9.073, 17.601], [0.127, 2.042, 21.343], [9.382, 2.042, 22.93], [2.986, 3.794, 23.358], [3.321, 2.059, 17.888], [5.428, 3.792, 23.303], [9.384, 9.042, 22.934], [1.374, 0.264, 19.639], [9.381, 5.542, 22.931], [0.18, 0.294, 23.302], [7.736, 1.95, 18.79], [1.545, 3.793, 21.83], [2.658, 9.044, 21.543], [2.475, 3.904, 18.113], [5.38, 5.543, 21.346], [7.102, 2.924, 12.0], [7.955, 6.627, 13.315], [6.543, 3.53, 19.619], [8.238, 0.295, 23.358], [4.132, 9.044, 22.932], [6.795, 0.293, 21.832], [4.052, 7.234, 19.349], [5.257, 8.918, 19.151], [5.274, 5.618, 19.108], [8.257, 1.526, 16.75], [2.655, 2.044, 21.545], [2.659, 5.542, 21.543], [4.843, 2.047, 19.32], [5.428, 0.295, 23.305], [1.544, 0.293, 21.828], [2.56, 0.078, 17.898], [9.298, 0.469, 19.072], [7.907, 9.044, 21.55], [1.547, 7.293, 21.829], [1.005, 5.638, 17.883], [8.238, 7.29, 23.357], [0.179, 7.295, 23.302], [6.794, 3.793, 21.829], [9.188, 3.294, 19.354], [1.125, 2.354, 15.418], [6.407, 0.371, 16.316], [1.407, 7.565, 19.7], [3.632, 8.93, 17.574], [4.584, 3.635, 12.069], [6.476, 7.286, 19.73], [0.207, 3.247, 14.0], [1.088, 5.651, 16.322], [1.949, 6.756, 15.974], [3.696, 5.078, 14.68], [8.913, 0.753, 15.788], [3.509, 1.18, 15.244], [6.799, 6.086, 13.722], [9.126, 5.826, 16.498], [10.332, 8.565, 15.132], [4.049, 0.139, 19.362], [6.285, 9.381, 17.486], [3.122, 2.396, 14.738], [6.83, 6.327, 16.222], [0.89, 2.303, 17.484], [6.207, 5.894, 17.298]]}, "run_times": ["melt and quench of 2 cells with the learned potential PET-MAD, 64 runs (163 atoms): 2,264 to 5,945 s each on 4 vCPUs (AMD EPYC, Intel Xeon).", "r²SCAN relaxation, 128 runs (163 atoms): 100 to 1,123 s each on 16 vCPUs (AMD EPYC, Intel Xeon).", "HSE06 single point, 4 runs (163 atoms): 363 to 443 s each on 16 vCPUs (AMD EPYC)."]}